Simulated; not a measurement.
{"formula": "Ba8Sb4OF2", "space_group": "I4/mmm", "property": "band gap under pressure", "method": {"name": "r²SCAN+rVV10, from cells of slightly less and more volume with the shape and atoms relaxed, at 0 K", "program": "dft", "known_error": "In our tests of r²SCAN on nine mostly stiff crystals without moments, the gap's dE/d ln V was on average 1.0 eV from the measured one and its dE/dP 7 meV per GPa, though a soft crystal's error per GPa can be many times that."}, "notes": ["The slopes leave out spin–orbit coupling, which can change them.", "The remaining notes are on the crystal's structure and ground state.", "Without spin–orbit coupling, a narrow gap in r²SCAN+rVV10 of a compound of Sb, Te, Hg or Tl can be too wide as well as too narrow.", "With spin–orbit coupling a gap in r²SCAN+rVV10 is usually too narrow, so it needn't be nearer the real one than the gap without."], "values": {"gap_slope_with_pressure_meV_per_GPa": -39.9, "gap_slope_with_log_volume_eV": 1.6, "least_direct_gap_slope_with_log_volume_eV": 1.6, "hydrostatic_bulk_modulus_GPa": 40.1}, "structure": {"cell": {"a": 5.191, "c": 37.855}, "sites": [["Ba", "4c", 0, 0.5, 0], ["Ba", "4d", 0, 0.5, 0.25], ["Ba", "4e", 0, 0, 0.0841], ["Ba", "4e", 0, 0, 0.3411], ["Sb", "4e", 0, 0, 0.179], ["Sb", "4e", 0, 0, 0.4333], ["O", "2a", 0, 0, 0], ["F", "4e", 0, 0, 0.2718]], "relaxed_in": "r²SCAN+rVV10", "starting_structure": "a calculated one, made by putting other elements into a structure from the Materials Project or the Crystallography Open Database and relaxing it with the learned potential PET-OMat"}, "ground_state": {"method": "r²SCAN+rVV10", "program": "dft", "energy_above_hull_meV_per_atom": 7, "band_gap_eV": 0.65, "band_gap_with_spin_orbit_eV": 0.47, "magnetic_order": "none"}, "notes_on_the_results": {"notes": ["With 2% less and more volume (steps of 0.02 in ln V), and the shape and atoms relaxed, the pressure changes by +0.84 and −0.77 GPa, which is a bulk modulus of 40.1 GPa. Each 1% of volume changes a by 0.33% and c by 0.34%.", "The r²SCAN+rVV10 gap changes by −33 meV when squeezed and by +31 meV when stretched, so dE/d ln V is 1.60 eV and dE/dP is −39.9 meV per GPa.", "The gap stays direct, so the least direct gap has nearly the same slope."]}, "run_times": {"this_property": ["r²SCAN+rVV10 relaxation in a fixed cell, 5 runs (15 atoms, 81 k-points): from 11 s (2 steps) to 17 s (4 steps) on 16 vCPUs (AMD EPYC), summing to 74 s.", "r²SCAN+rVV10 single point with band energies, 3 runs (15 atoms, 49 k-points, bands at 24 k-points): 9 to 10 s each on 16 vCPUs (AMD EPYC), summing to 28 s.", "Together these used 27 vCPU-minutes."]}}